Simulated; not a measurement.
{"formula": "C10H10BCl2F4Mo", "space_group": "Pmmn", "property": "electric field gradients and quadrupole couplings", "method": {"name": "r²SCAN+rVV10", "program": "dft", "known_error": "In our tests on 74 crystals, none a known magnet or with a U, 83 quadrupole couplings lay typically 10% from the measured ones, but small ones can be far off, and in four salts with nearly degenerate d orbitals Fe's Mössbauer splittings were mostly 1.6 to 3 times too large."}, "notes": ["The gradients are for atoms at rest. Vzz is the tensor's principal value of largest size. A coupling is the size of eQVzz/h, for the isotope's tabulated quadrupole moment Q (Stone, IAEA, INDC(NDS)-0833, 2021). A site's number counts its element's sites in the structure's order.", "The gradients are those of the magnetic state, whose order, uneven filling of the orbitals or slight distortion can give a site a gradient or an asymmetry that the structure's symmetry forbids. Where it makes a site's atoms differ, the largest is given. An NQR line leaves out the hyperfine field of that order, which would split it.", "Our tests had no ²H. Where water or a CH₃, NH₃ or NH₄ group turns, a measured coupling is an average, and can be far smaller.", "The remaining notes are on the crystal's structure and ground state.", "Without a U, the gap in r²SCAN+rVV10 of a compound with moments on an open d shell can be several times too narrow.", "r²SCAN+rVV10 can choose the wrong magnetic order, or give one to a crystal that really has none."], "caution": "Some of these results are doubtful; see the notes after them.", "values": {"sites": {"Mo": {"Vzz_1e21_V_per_m2": -5.2, "asymmetry": 0.97, "isotope": "95Mo", "quadrupole_coupling_size_MHz": 2.77, "highest_NQR_line_MHz": 0.736}, "B": {"Vzz_1e21_V_per_m2": -0.05, "asymmetry": 0.78, "isotope": "11B", "quadrupole_coupling_size_MHz": 0.049, "highest_NQR_line_MHz": 0.027}, "C1": {"Vzz_1e21_V_per_m2": 3.25, "asymmetry": 0.48}, "C2": {"Vzz_1e21_V_per_m2": 3.87, "asymmetry": 0.29}, "C3": {"Vzz_1e21_V_per_m2": 3.85, "asymmetry": 0.32}, "H1": {"Vzz_1e21_V_per_m2": 2.74, "asymmetry": 0.05, "isotope": "2H", "quadrupole_coupling_size_MHz": 0.19, "highest_NQR_line_MHz": 0.144}, "H2": {"Vzz_1e21_V_per_m2": 2.85, "asymmetry": 0.03, "isotope": "2H", "quadrupole_coupling_size_MHz": 0.197, "highest_NQR_line_MHz": 0.149}, "H3": {"Vzz_1e21_V_per_m2": 2.86, "asymmetry": 0.03, "isotope": "2H", "quadrupole_coupling_size_MHz": 0.198, "highest_NQR_line_MHz": 0.15}, "Cl": {"Vzz_1e21_V_per_m2": 18.6, "asymmetry": 0.24, "Vzz_axis": "towards a neighbouring Mo", "isotope": "35Cl", "quadrupole_coupling_size_MHz": 36.8, "highest_NQR_line_MHz": 18.6}, "F1": {"Vzz_1e21_V_per_m2": 14.4, "asymmetry": 0.03}, "F2": {"Vzz_1e21_V_per_m2": 14.3, "asymmetry": 0.02}}}, "structure": {"origin_choice": 2, "cell": {"a": 8.927, "b": 9.459, "c": 6.846}, "sites": [["Mo", "2a", 0.25, 0.25, 0.1931], ["B", "2b", 0.25, 0.75, 0.6132], ["C", "4e", 0.25, 0.0062, 0.1513], ["C", "8g", 0.1212, 0.04, 0.2644], ["C", "8g", 0.17, 0.0974, 0.4432], ["H", "4e", 0.25, 0.5374, 0.0054], ["H", "8g", 0.0061, 0.031, 0.2183], ["H", "8g", 0.099, 0.1346, 0.5596], ["Cl", "4f", 0.0647, 0.25, 0.9385], ["F", "4e", 0.25, 0.6283, 0.7311], ["F", "4f", 0.6218, 0.25, 0.5047]], "relaxed_in": "r²SCAN+rVV10", "starting_structure": "a measured one from the Crystallography Open Database"}, "ground_state": {"method": "r²SCAN+rVV10", "program": "dft", "energy_above_hull_meV_per_atom": 113, "magnetic_order": "antiferromagnetic", "kind_of_order_is_decided_in_this_method": false}, "notes_on_the_results": {"notes": ["By Löwdin's projections, Cl's p orbital along the axis of Vzz holds 1.60 electrons, and the two across it 1.92 each on average. These counts move charge from anions to cations, so they compare only between sites with like neighbours, and to about 0.03 electron. In our tests such counts followed large changes of a gradient, but not always those of about 10%.", "Where the asymmetry is near 1, Vzz's sign and axis say little.", "The remaining notes are on the crystal's structure and ground state.", "Its volume ends 5% smaller than in the measured structure from which it began. The calculation leaves out thermal and zero-point expansion.", "The magnetic order is undecided, since the lowest states are too close to rank with confidence.", "The gap depends on the order: in r²SCAN+rVV10 and on the same k-points, another state, with a net moment of 1.0 μB per formula unit, has a gap that is 0.13 eV narrower."]}, "run_times": {"this_property": ["r²SCAN+rVV10 single point with electric field gradients (56 atoms, 72 k-points, spin-polarised): 2.7 min on 16 vCPUs (Intel Xeon).", "r²SCAN+rVV10 single point (56 atoms, 72 k-points, spin-polarised): 2.2 min on 16 vCPUs (Intel Xeon).", "Together these used 78 vCPU-minutes."]}}